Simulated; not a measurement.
{"formula": "La12Si5Bi", "space_group": "Immm", "property": "magnetic ground state among collinear orders", "method": {"name": "r²SCAN", "program": "dft", "known_error": "On metals with no moment on V to Ni or in an f shell in our tests, it told rightly whether a magnet has a net moment or is an antiferromagnet in 4 of 7, gave moments to 7 of 18 that have no magnetic order, and made weak magnets' moments several times too large. Its competing phases and elements may have used any of our builds. Put on one zero, their energies agreed within 0.13 meV per atom in nine of ten, but about one magnetic run in fifty ended in another state."}, "notes": ["The moments are spins alone, and a site's is that within a sphere whose radius is about 0.4 of its atom's shortest bond.", "A label such as La1 counts that element's sites, in the structure's order.", "The values with spin–orbit coupling rest on a further run, with no atom moved and the spins started along c. All the others leave it out.", "The polarisation is averaged over about 0.1 eV."], "caution": "Some of these results are doubtful; see the notes after them.", "structure": {"cell": {"a": 9.831, "b": 10.239, "c": 10.979}, "sites": [["La", "8l", 0, 0.2003, 0.2253], ["La", "8m", 0.2925, 0, 0.3165], ["La", "8n", 0.2667, 0.184, 0], ["Si", "2a", 0, 0, 0], ["Si", "4g", 0, 0.3823, 0], ["Si", "4j", 0.5, 0, 0.109], ["Bi", "2c", 0.5, 0.5, 0]], "relaxed_in": "r²SCAN", "starting_structure": "a calculated one from the Alexandria database"}, "values": {"magnetic_order": "ferromagnetic", "kind_of_order_is_decided_in_this_method": false, "net_moment_μB_per_formula_unit": 3.45, "magnetisation_T": 0.073, "site_moments_μB": {"La1": 0.15, "La2": 0.08, "La3": 0.13, "Bi": -0.06}, "spin_polarisation_at_fermi_level_percent": 25, "with_spin_orbit": {"net_spin_moment_μB_per_formula_unit": 3.18}, "without_it_on_the_same_k_points": {"net_spin_moment_μB_per_formula_unit": 3.17}, "list_of_orders": [{"order": "parallel spins", "energy_meV_per_magnetic_atom": 0}, {"order": "spins opposed in none of the La1–La1 pairs at 4.10 Å, all at 4.95 Å, half at 5.05 Å and none at 6.03 Å", "energy_meV_per_magnetic_atom": 0.2}, {"order": "spins opposed in none of the La1–La1 pairs at 4.10 Å, all at 4.95 Å, all at 5.05 Å and all at 6.03 Å", "energy_meV_per_magnetic_atom": 0.8}, {"order": "spins opposed in none of the La1–La1 pairs at 4.10 Å, all at 4.95 Å, half at 5.05 Å and all at 6.03 Å", "energy_meV_per_magnetic_atom": 1.2}, {"order": "spins opposed in all of the La1–La1 pairs at 4.10 Å, none at 4.95 Å, all at 5.05 Å and none at 6.03 Å", "energy_meV_per_magnetic_atom": 1.7}]}, "ground_state": {"method": "r²SCAN", "program": "dft", "energy_above_hull_meV_per_atom": 29}, "notes_on_the_results": {"notes": ["By their coarse meshes of k-points, the list's energies can be several meV off.", "The magnetic order is undecided, since the lowest states are too close to rank with confidence. One of them has opposed spins and no net moment, and the values are for another. DFT often gives a metal weak moments that the real one lacks, so this one's may not be real.", "No state is clearly lower than this one, of those found from 18 collinear starts. The list's distances and energies, per La, are from rougher runs with fewer k-points, on the structure relaxed from parallel spins. With the two compared states relaxed and with the full k-points, the best other state (spins opposed in none of the pairs at 4.10 Å, all at 4.95 Å, all at 5.05 Å and all at 6.03 Å) lies 0.3 meV per La higher. The list leaves out further states, from +1.6 up. One rougher run, whose opposed spins are slight within the atomic spheres, ended 3.9 meV per La above parallel spins, and isn't counted among the other states."]}}